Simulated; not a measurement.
{"compound": "C12H27B", "formula": "C12H27B", "g_per_mol": 182.2, "smiles": "CC(C)(C)B(C(C)(C)C)C(C)(C)C", "crystal": "The start is a measured structure (at 210 K, 2005, doi:10.1021/om050572y; COD 4061712). As it's used here, it's in P6_3/m and is made of molecules, with 2 C12H27B in a primitive cell.", "method": "Plane-wave PAW DFT in VASP 6.6.1, at 520 eV, without spin–orbit coupling. rev-vdW-DF2 relaxed the crystal, with its cell and in its starting symmetry unless a mode at Γ proved clearly unstable, and the free molecule. r²SCAN-D4, r²SCAN+rVV10 and, in all but the dearest crystals, PBE0-D4 are single points on those structures. The compound is taken to stay this crystal and to evaporate whole: melting, other crystal forms, the loss of a ligand and decomposition weren't calculated, so a value doesn't show that it can be sublimed. Each molecule is in a cube that keeps it over 9 Å from its images, with a dipole correction. The crystal's k-mesh is 2×2×2 for its energies, in a primitive cell of 8.4×8.4×10.5 Å. PBE0's exact exchange is cut off at 7 Å in both phases. No larger or smaller molecule was tried in the vapour. Every method shares rev-vdW-DF2's harmonic vibrations. The crystal has no thermal expansion or disorder, which overstates the entropy of sublimation and the pressure. The gas is ideal, with one conformer and any mirror image. Above its melting point the real pressure is the liquid's, which is lower. The vibrations come from finite differences, of 0.015 Å in the gas and 0.015 Å in the crystal, in a cell of 240 atoms at one k-point, with Phonopy and no dipole–dipole correction. Imaginary modes count as real, and none as under 8 cm⁻¹. By our own approximation, each group that can turn has a weak further spring, so that its entropy tends to a free rotor's and doesn't grow without limit.", "known_errors": ["In a check against measurements, rev-vdW-DF2 met our marks for enthalpies and temperatures, but missed our mark for changes between like compounds. They're mostly halides, carbonyls, cyclopentadienyls and β-diketonates, with no amide or alkoxide. Some vibrations, single points and gases' shapes were redone after its first scores.", "On 69 measured crystals the enthalpy's mean error was 13% in rev-vdW-DF2, 13% in r²SCAN-D4, 19% in r²SCAN+rVV10 and 11% in PBE0-D4, with biases of +8%, +3%, +17% and +3%. Part of that is the measurements', as two of one compound differ by 13% on average, in the 39 that have several. In rev-vdW-DF2 the change between 92 like pairs was off by 14 kJ/mol (81% of its mean size), with the right sign in 40 of the 53 changes of 10 kJ/mol or more.", "On 29, the kelvins at which a measured pressure is reached were off by 8%, 12%, 8% and 12%, in that order of methods, and the pressures by a mean 1.0, 1.6, 1.0 and 1.7 powers of ten. For the 16 metal-organics, hypothetical packings included, log10 of the calculated pressure over the measured one averaged +1.2, +1.9, +0.1 and +2.4, and 9 M(acac)3's entropies of sublimation were 12 to 20% too high, which r²SCAN+rVV10's high enthalpies offset.", "Hypothetical packings were off by 24% in 25 enthalpies and 15% in 6 temperatures, in rev-vdW-DF2. The worst temperature, ZrBr4's, was off by -44%.", "A second DFT program, our DFT code, repeated 44 early crystals' static energies on the same structures. It differed by a mean 1.5% in r²SCAN+rVV10, but was always lower in rev-vdW-DF2: by 4 to 7% for compounds with carbon, and by up to 18% for halides.", "In small crystals, 680 eV (six tested) or finer grids (five) moved the static energies by 0.6% at most. Another 3 Å on the least vacuum and the mesh's least repeat (eleven) moved them by up to 0.3%, or 2% in SbI3. A larger cell for the vibrations moved six crystals' entropies by up to 1.6%, and their lowest optical modes by up to 7%, but in 39 whose first cell had forces of over 0.04 eV/Å it moved the entropy by up to 6%, and in 17 of those a low mode by 10 to 58%. ", "For a random 30 early molecules of over 35 atoms, a longer search of the gas's shapes, from another seed, gained at most 0.6 kJ/mol (0.3% of the static energy). "], "spin": {"net_unpaired_electrons": "0", "about": "No other spin of the crystal's own molecule was calculated."}, "sublimation": [{"change": "C12H27B, crystal → C12H27B, gas", "static_energy_kJ_per_mol": {"rev-vdW-DF2": 78.8, "r²SCAN-D4": 67.5, "r²SCAN+rVV10": 79.7, "PBE0-D4": 60.6, "range": "19.1 kJ/mol, 27% of their mean size"}, "enthalpy_at_298_K_kJ_per_mol": {"rev-vdW-DF2": 75.7, "r²SCAN-D4": 64.4, "r²SCAN+rVV10": 76.7, "PBE0-D4": 57.6, "range": "19.1 kJ/mol, 28% of their mean size"}, "entropy_at_298_K_and_1_bar_J_per_mol_K": 184, "zero_point_change_kJ_per_mol": -0.3}], "vapour_pressure_over_the_crystal": {"°C": [0, 25, 50, 100], "log10_Pa": {"r²SCAN-D4": [3.3, 4.2, 5.5], "r²SCAN+rVV10": [1.2, 2.2, 3.8], "PBE0-D4": [3.6, 4.5, 5.3, 6.5]}, "K_at_which_it_is_133_Pa_(1_Torr)": {"rev-vdW-DF2": 317, "r²SCAN-D4": 270, "r²SCAN+rVV10": 322, "PBE0-D4": 242, "range": "80 K, 28% of their mean size"}}, "parts_of_the_first_static_energy_kJ_per_mol": {"parting_the_rigid_molecules_in_rev-vdW-DF2": 80.1, "their_relaxing_in_the_gas_in_rev-vdW-DF2": -1.3, "the_D4_term_of_r²SCAN-D4": 49.4, "the_D4_term_of_PBE0-D4": 75.6}, "in_rev-vdW-DF2": {"mean_bonds_Å": {"measured": {"B–C": 1.618}, "relaxed_crystal": {"B–C": 1.628}, "gas": {"B–C": 1.631}}, "crystal": {"stability": "In its first symmetry it had an imaginary mode at Γ, so it was pushed along that and relaxed again. That lowered it by 6.8 kJ/mol, and every value is of this lower form, of which the measured one may be an average.", "density_g_per_cm3": 0.946, "short_contacts_between_molecules_Å": {"H···H": 2.32, "C···H": 2.96, "C···C": 3.64}, "lowest_optical_modes_at_Γ_cm-1": "35 35 36 36 49 54 56 56 80 82 82 83", "space_group": "P6_3", "hall_symbol": "P 6c", "cell_Å_and_degrees": [8.399, 8.399, 10.466, 90.0, 90.0, 120.0], "fractional_sites": "C 0.3429 0.1470 0.1374; C 0.3769 0.1908 0.3780; C 0.3984 0.4337 0.2353; C 0.4527 0.2831 0.2463; B 0.6667 0.3333 0.2419; H 0.4058 0.2018 0.0430; H 0.2022 0.1266 0.1342; H 0.3297 0.0116 0.1487; H 0.4377 0.2919 0.4560; H 0.2264 0.1350 0.3812; H 0.4020 0.0773 0.3995; H 0.4708 0.5500 0.3014; H 0.4160 0.4889 0.1377; H 0.2503 0.3695 0.2576"}, "gas": {"C12H27B": {"search": "The learned potential OrbMol-v2 relaxed 24 shaken starts, with any groups turned, and no other isomer tried. DFT relaxed the shape that it has in the crystal's start, and the potential's lowest. They ended within 0.3 kJ/mol.", "dipole_D": 0.12, "symmetry_within_0.3_Å": {"symmetry_number": 3, "is_chiral": true}, "lowest_modes_cm-1": "63 63 100 128 145 145 194 194 211 219 219 226", "structure_Å": "C -0.785 0.677 -2.462; C 0.900 2.034 -1.139; C 1.535 -0.049 -2.296; C -2.299 -0.539 1.249; C -0.716 1.287 2.018; C -2.240 1.613 0.108; C 1.088 -2.415 -0.348; C 2.216 -0.583 0.996; C 0.379 -1.936 1.934; C 0.401 0.597 -1.464; C -1.316 0.567 0.777; C 0.851 -1.237 0.636; B -0.054 -0.062 -0.042; H -1.262 -0.308 -2.601; H -0.404 0.993 -3.449; H -1.560 1.390 -2.172; H 1.852 2.008 -0.584; H 1.085 2.575 -2.084; H 0.190 2.628 -0.551; H 2.460 -0.235 -1.736; H 1.215 -0.993 -2.761; H 1.792 0.639 -3.121; H -2.631 -1.169 0.406; H -3.202 -0.062 1.670; H -1.890 -1.194 2.021; H -0.162 2.193 1.724; H -1.538 1.607 2.685; H -0.036 0.660 2.609; H -1.712 2.466 -0.339; H -2.881 1.161 -0.663; H -2.914 2.024 0.880; H 0.135 -2.808 -0.742; H 1.578 -3.242 0.195; H 1.727 -2.161 -1.196; H 2.108 0.131 1.829; H 2.918 -1.370 1.327; H 2.687 -0.050 0.161; H 0.111 -1.249 2.748; H -0.473 -2.606 1.752; H 1.206 -2.567 2.306"}}}, "run_times": ["r²SCAN single point on a molecule, to choose its spin, in VASP (40 atoms): 63 s on 16 vCPUs (AMD EPYC).", "rev-vdW-DF2 relaxation of a crystal and its cell in VASP, 2 runs (80 atoms): 379 to 412 s each on 16 vCPUs (AMD EPYC).", "rev-vdW-DF2 force constants of a crystal by finite differences in VASP, 3 runs (240 atoms): 1,630 to 2,190 s each on 32 vCPUs (AMD EPYC).", "phonons and free energies from the force constants, in Phonopy, 2 runs (80 atoms): 3 s each on 4 vCPUs (Intel Xeon).", "single points on a crystal, up to r²SCAN+rVV10, in VASP (80 atoms): 405 s on 16 vCPUs (AMD EPYC).", "single points on a crystal, up to PBE0, in VASP (80 atoms): 1,043 s on 16 vCPUs (AMD EPYC).", "rev-vdW-DF2 single point on a molecule in its crystal's shape, in VASP (40 atoms): 88 s on 16 vCPUs (AMD EPYC).", "a search of a molecule's shapes, with the learned potential OrbMol-v2 (40 atoms): 55 s on 8 vCPUs (Intel Xeon).", "rev-vdW-DF2 relaxation of a molecule in VASP, 2 runs (40 atoms): 249 to 584 s each on 16 vCPUs (AMD EPYC).", "rev-vdW-DF2 force constants of a molecule by finite differences in VASP, 2 runs (40 atoms): 1,405 to 1,656 s each on 16 vCPUs (AMD EPYC).", "single points on a molecule, up to r²SCAN+rVV10, in VASP (40 atoms): 252 s on 16 vCPUs (AMD EPYC).", "single points on a molecule, up to PBE0, in VASP (40 atoms): 181 s on 16 vCPUs (AMD EPYC)."]}